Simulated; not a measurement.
{"formula": "La2Ni2Zn3Al", "space_group": "Cm", "property": "orbital make-up of the electronic states", "method": {"name": "r²SCAN, with Löwdin's projections of the states", "program": "our DFT code", "known_error": "In our tests on 61 crystals, our DFT code and VASP agreed within 0.05 eV on a centre and 1 point on a share nine times in ten, but another choice of orbitals often changes a share by 10 to 60% of itself, and typically moves a centre by 0.1 eV, or by 0.3 for an early metal's d and 0.7 for a metal's p."}, "notes": ["Our DFT code projects the states on free atoms' orbitals, made orthogonal by Löwdin's method, and our own script averages over energy, so counts and shares are approximate.", "A shell's centre is the mean energy of the middle 80% of its filled states, over all its element's atoms, and its marks are the means around their 10% and 90% points. Its count includes its share of the bonds, so a formally empty shell has one too.", "In our tests against measurement (in arXiv:1505.05245 and arXiv:2007.11150), r²SCAN put the d states of Zn and Cd 1.6 to 3.2 eV too high.", "Energies are from the Fermi level, and states are counted down to −12 eV, or −17 for La 5d, Zn 3d and Al 3p. A shell may have gaps between its marks, so its centre is a mean and needn't be a level. Weight in a distant band can pull a mark far out, and the centre too.", "Densities of states are of both spins, and are converged to about 5%, except beside narrow peaks and in dips. Those at the Fermi level are averaged over about 0.1 eV, so beside a steep edge they take in its tail.", "The rest of the states lies in shells that aren't named, such as most elements' outer s, or in no orbital, as between the atoms. Most metals' empty p shells aren't projected on, so their neighbours' counts and shares take in part of that weight.", "The d shell of La is wide enough to take in part of the neighbours' states, so its weight in the filled states and at the Fermi level can be too high.", "The f shell of La is empty in the free atom, so its count is mixed in from other states, and its weight in the filled states and at the Fermi level depends much on the projection."], "values": {"filled_shells": {"La 5d": {"electrons_per_atom": 2.7, "centre_eV": -2.51, "lower_mark_eV": -5.9, "upper_mark_eV": -0.5}, "La 4f": {"electrons_per_atom": 0.2, "centre_eV": -1.57, "lower_mark_eV": -3.9, "upper_mark_eV": -0.3}, "Ni 3d": {"electrons_per_atom": 8.9, "centre_eV": -2.04, "lower_mark_eV": -2.9, "upper_mark_eV": -1.2}, "Zn 3d": {"electrons_per_atom": 9.9, "centre_eV": -7.34, "lower_mark_eV": -7.6, "upper_mark_eV": -7.0}, "Al 3p": {"electrons_per_atom": 2.5, "centre_eV": -2.62, "lower_mark_eV": -5.9, "upper_mark_eV": -0.5}}, "states_at_the_fermi_level_per_eV_per_atom": 0.36, "mean_states_per_eV_per_atom_in_ranges_from_the_fermi_level": {"−1.5 to 0 eV": 0.63, "−0.3 to 0 eV": 0.4, "0 to 0.3 eV": 0.35, "0 to 1.5 eV": 0.54}, "shares_at_the_fermi_level_percent": {"La 5d": 35, "Ni 3d": 18, "Al 3p": 13, "La 4f": 5, "Zn 3d": 1, "the rest": 28}, "states_at_the_fermi_level_per_eV_per_atom_of_its_element": {"La 5d": 0.51, "La 4f": 0.077, "Ni 3d": 0.26, "Zn 3d": 0.008, "Al 3p": 0.39}}, "structure": {"cell": {"a": 9.773, "b": 4.165, "c": 7.312, "beta": 90.02}, "sites": [["La", "2a", 0, 0, 0], ["La", "2a", 0.1052, 0, 0.4909], ["Ni", "2a", 0.2637, 0, 0.9838], ["Ni", "2a", 0.8349, 0, 0.4951], ["Zn", "2a", 0.3855, 0, 0.2965], ["Zn", "2a", 0.3905, 0, 0.6837], ["Zn", "2a", 0.7175, 0, 0.1863], ["Al", "2a", 0.7196, 0, 0.7985]], "relaxed_in": "r²SCAN", "starting_structure": "a calculated one from the Open Quantum Materials Database"}, "ground_state": {"method": "r²SCAN", "program": "our DFT code", "energy_above_hull_meV_per_atom": 17, "magnetic_order": "none"}, "notes_on_the_results": {"notes": ["Within 1.5 eV of the Fermi level the density of states, per eV and atom and averaged over about 0.1 eV, is highest (1.16) at the lower end of that range. Within 1.5 eV of the Fermi level it is lowest (0.34) at +0.15 eV."]}, "run_times": {"this_property": ["Our DFT code, r²SCAN single point with density of states (8 atoms, 405 k-points, 2,601-point k-mesh for the density of states): 63 s on 16 vCPUs (AMD EPYC)."]}}